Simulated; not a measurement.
{"formula": "La2RuRh4B4", "space_group": "Fmmm", "property": "plasma frequency and Fermi velocity", "method": {"name": "r²SCAN", "program": "The DFT code and BoltzTraP2 26.3.1", "known_error": "In our tests on 28 metals, its plasma frequencies missed the measured ones by 13% in the median and were mostly too high, most of all in the magnets Fe and FeSn, at 1.7 and 2.6 times the measured."}, "notes": ["BoltzTraP2 interpolated the bands from 240 irreducible k-points. The sums over the Fermi surface are at 300 K, without spin–orbit coupling. The plasma frequency is Drude's, unscreened. All electrons are taken to have one mean free path λ, which isn't calculated. Correlations that make electrons heavier are left out."], "structure": {"cell": {"a": 5.494, "b": 10.084, "c": 11.296}, "sites": [["La", "8i", 0, 0, 0.3577], ["Ru", "4a", 0, 0, 0], ["Rh", "8e", 0.25, 0.25, 0], ["Rh", "8f", 0.25, 0.25, 0.25], ["B", "16m", 0, 0.1608, 0.1286]], "relaxed_in": "r²SCAN", "starting_structure": "a calculated one, made by putting other elements into a structure from the Materials Project or the Crystallography Open Database and relaxing it with the learned potential PET-OMat"}, "values": {"plasma_frequency_eV": 2.68, "rms_fermi_velocity_1e5_m_per_s": 5.24, "resistivity_times_mean_free_path_1e-16_ohm_m2": 37.9, "lowest_plasma_frequency_eV": 2.36, "highest_plasma_frequency_eV": 3.07, "resistivity_times_mean_free_path_along_best_axis_1e-16_ohm_m2": 28.0, "resistivity_times_mean_free_path_along_worst_axis_1e-16_ohm_m2": 52.4}, "ground_state": {"method": "r²SCAN", "program": "dft", "energy_above_hull_meV_per_atom": 0, "magnetic_order": "none"}, "notes_on_the_results": {"notes": ["The plasma frequency is 3.07 eV along b, 2.55 along a and 2.36 along c, with a root mean square of 2.68. On their own k-mesh, these sums have 0.14 states per eV and atom at the Fermi level.", "The resistivity times λ is 28.0 × 10⁻¹⁶ Ω m² along b, 41.0 along a and 52.4 along c, with a harmonic mean of 37.9."]}, "run_times": {"this_property": ["r²SCAN single point with band energies, 3 runs (11 atoms, 7×7×7 k-mesh): from 8 s (bands at 99 k-points) to 18 s (bands at 320 k-points) on 16 vCPUs (AMD EPYC), summing to 36 s.", "BoltzTraP2, band interpolation and Boltzmann transport, 2 runs (11 atoms, 5 bands): 5 s (99 irreducible k-points) and 5 s (240 irreducible k-points) on 4 vCPUs (AMD EPYC).", "Together these used 10 vCPU-minutes."]}}